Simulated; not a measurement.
{"subject": "A step of wet etching: the Ga–N bond of [Ga(OH)₃–NH₂]⁻, attacked in water by HF, with 3 further water molecules", "context": "The cluster is a free molecule that stands for one site of GaN in an alkali, with no lattice to hold it. A metal starts with at most four neighbours here, fewer than it has in many solids, and so may react far more easily than its film. Its levels include its uptake of water, which is taken to be fast, so they aren't like for like with a nonmetal's. It can take up only the case's own few waters, which it shares with any second metal, so it may still have too few. The etchant is met in dilute HF. Clusters and etchants are crossed systematically, so this needn't be a workable etch, and one step's rate isn't a film's etch rate.", "cluster_smiles": "[OH][Ga-:1]([OH])([OH])[NH2:2]", "etchant_smiles": "[FH:3]", "numbered_atoms": "1 is the centre, 2 leaves it, and 3 or an atom like it attacks. Protons on N, O, S and halogens are free to move, so the names are of the starting forms.", "total_charge": -1, "method": {"search": "A learned potential (OrbMol-v2), with a correction for the solvent that we fitted to DFT, searched at random for the complexes, intermediates and saddles, with protons passing directly or by way of the other molecules. It kept only paths on which the named etchant breaks the named bond, though a water may bind the centre too, and which leave the cluster's other bonds whole. So an attack by another of the molecules, on another bond or on a capping group may be faster. Most of that search ran on a quicker network that we taught to copy the potential, which then refined the lowest. A second search tried more of the waters on each metal, and other ways of sharing them and their protons, at the minima and saddles of the likelier paths, and a third did so again at those that then seemed to decide the barrier. DFT converged those that seemed clearly lower, and ωB97M-V chose among them. B3LYP-D4 binds each of a metal's ligands about 10 kJ/mol more weakly than ωB97M-V. That, and its liking for H₃O⁺, were then allowed for in choosing those forms, the paths and the side wells. All structures are closed shells, so no path by way of radicals, or of the solid's own electrons and holes, was searched.", "structures_and_vibrations": "B3LYP-D4 in PySCF, in a C-PCM continuum of water with SMD's radii (but at least 2 Å for metals), then converged the lowest candidates, followed each saddle downhill to both its ends by relaxations in short steps, and gave the vibrations, by differences of its forces. Its basis is def2-SVP on H to F, and def2-TZVP on heavier atoms without the main groups' f functions, with diffuse functions on N, chalcogens and halogens. Every structure, vibration and energy here is from DFT or beyond. ", "energies": "Final energies are single points by PySCF, in the def2-TZVPD basis with density fitting, in SMD's continuum of water at 25 °C, with SMD18's radii for Br and I and at least 2 Å for each metal. Elements past Kr have def2's scalar-relativistic core potentials, and there is no other relativity, no spin–orbit coupling and no counterpoise correction. The second continuum is C-PCM, with 1.2 times the van der Waals radii (1.32 Å for H, and at least 2.4 Å for metals) and no surface tensions. The values in a vacuum are on the same structures. There most ions with two or more negative charges don't bind their last electrons, which only the basis holds in. CCSD(T) is a composite estimate of its basis limit in a vacuum, with ωB97M-V's solvation energy added: Hartree–Fock in quadruple zeta, MP2's correlation extrapolated from triple and quadruple zeta (both by PySCF), and Psi4's DLPNO-CCSD(T) less its local MP2 in triple zeta, with its normal cut-offs, but for a tight one on pairs and looser ones on triples. The bases are jun-cc-pV(n+d)Z for H, B to F and Al to Cl, cc-pwCVnZ for the d block, and aug-cc-pwCVnZ less its highest diffuse shell for the heavier p block, with core potentials from Cu on. The d block's outer cores and the heavier p block's d shells are correlated, and other cores are frozen. On 14 small reactions of ours, the local approximation was 0.014 eV (0.6% of their mean size) from canonical CCSD(T) on average, and at most 0.04 eV (3%), and bound every complex a little too weakly.", "charges_and_bond_orders": "Charges, Wiberg's bond orders (both in intrinsic atomic orbitals) and frontier levels are ωB97M-V's in SMD. Atoms are numbered by their lines in that point's own structure, and angles are in degrees.", "free_energies": "A free energy adds to each method's energy the zero-point and thermal terms of a rigid rotor and harmonic oscillator, with Grimme's free-rotor entropy for soft modes, at 1 mol/L. Each state is the lowest arrangement that was found for it, with no symmetry number or entropy of conformers, so values are for one bond. Changes of conformer and of hydrogen bonds, the moves of protons away from an intermediate's centre or within the reactants' and products' complexes, and a metal's uptake of water are all taken to be fast.", "barriers_and_rates": "The barrier is the largest rise in free energy along the path, from the separate reactants, their complex, or any intermediate that is reached before that rise's top. B3LYP-D4, with estimated thermal terms, judges which minima off the path are so reached. But where such a minimum seemed deep enough to raise the barrier, and its way in lay within about 30 kJ/mol of that top, ωB97M-V at 25 °C settles it for all methods. Every method's barrier is along the path that is lowest by ωB97M-V, which needn't be its own lowest. Rates are Eyring's, with no tunnelling or recrossing. The continuum is that of pure water at 25 °C at every temperature, which is a rough stand-in for a hot or concentrated bath, and its own entropy is counted in the energy. Bringing molecules together costs a gas's entropy here, so a barrier from the separate reactants probably grows too fast with temperature, by roughly 15 kJ/mol in 100 K, and these rates give no reliable activation energy."}, "known_errors": "These calculations missed their check against measurements, in every method. On 31 measured rates of molecules in water, ωB97M-V's barriers are 13 kJ/mol (17%) off on average, which is over a hundredfold in rate. It orders 49 of 53 clearly different pairs of molecules' rates rightly, but its differences are about as far off as the measured ones are large. Against 19 etch rates of Si, Ge and their compounds, each taken as one site's barrier, it's 27 kJ/mol (30%) off, and orders only 16 of 21 clear pairs rightly, so it doesn't predict selectivities. Its 22 activation energies are 30 kJ/mol (51%) too low on average. No molecule tested an oxidation, fluoride's attack on Si, or any bond of Si or Ge but Si–O, and nothing tested HfO₂, ZrO₂, a low-k film or any III–V compound but AlN. For metals, ωB97M-V's barriers are 15 kJ/mol (29%) too low on average for eight exchanges on dissolved Al and Ga. Against nine etch rates of metals' oxides they are 44 (54%) too low, and order only 8 of 14 clear pairs rightly. In our own tests, three new searches in place of the one, with an earlier and less thorough way of following them up, moved 102 barriers by 4 kJ/mol (6%) on average, 13 of them by over 10, and by at most 26. Converging and vibrating the structures again in a triple-zeta basis on every atom moved 21 smaller cases' barriers by 1.2 kJ/mol (1.4%) on average, and by at most 4. The forces leave out the grid's response. Adding it, on a finer grid, moved 34 structures' free energies by 0.3 kJ/mol on average (0.4% of a typical barrier), and by at most 3.", "separate_reactants": {"about": "The zero of every level is the cluster alone at 1 mol/L, and the etchant together with its waters at 1 mol/L, each in the continuum. Its metal has taken up no more water there, so the other levels include any that it then binds.", "cluster": {"centre": "Ga2", "centre's_charge": 1.28, "centre's_neighbours": [{"atoms": "Ga2–N1", "group": "NH₂, which leaves", "length_ang": 1.895, "bond_order": 0.75, "charge": -1.07, "hydrogen_bonds_accepted": 0}, {"atoms": "Ga2–O3", "group": "OH", "length_ang": 1.881, "bond_order": 0.62, "charge": -0.98, "hydrogen_bonds_accepted": 0, "angle_from_the_leaving_atom": 112}, {"atoms": "Ga2–O4", "group": "OH", "length_ang": 1.887, "bond_order": 0.61, "charge": -0.98, "hydrogen_bonds_accepted": 0, "angle_from_the_leaving_atom": 119}, {"atoms": "Ga2–O5", "group": "OH", "length_ang": 1.885, "bond_order": 0.62, "charge": -0.98, "hydrogen_bonds_accepted": 0, "angle_from_the_leaving_atom": 106}], "highest_filled_eV": -9.081, "lowest_empty_eV": 0.634}, "etchant_with_its_waters": {"molecules": "HF + 3 H₂O", "highest_filled_eV": -11.694}}, "mechanism": "binding first: the metal takes a new group, beside its waters or in place of one, and the bond breaks afterwards", "lowest_path_found": [{"point": "the reactants' complex", "molecules": "GaH₆NO₃ + F⁻ + 3 H₂O", "free_energy_at_25_C_kJ_per_mol": {"ωB97M-V": -59.6, "PBE0-D3(BJ)": -64.5, "r²SCAN-D4": -67.8, "LC-ωPBE-D3(BJ)": -63.2, "ωB97M-V in C-PCM": -58.6}, "energy_without_thermal_terms_by_ωB97M-V_kJ_per_mol": -132.9, "centre": "Ga2", "centre's_charge": 1.37, "centre's_neighbours": [{"atoms": "Ga2–N5", "group": "NH₃, which leaves", "length_ang": 1.984, "bond_order": 0.5, "charge": -0.8, "hydrogen_bonds_accepted": 0}, {"atoms": "Ga2–O1", "group": "OH", "length_ang": 1.847, "bond_order": 0.7, "charge": -0.94, "hydrogen_bonds_accepted": 0, "angle_from_the_leaving_atom": 105}, {"atoms": "Ga2–O3", "group": "OH", "length_ang": 1.858, "bond_order": 0.65, "charge": -0.91, "hydrogen_bonds_accepted": 1, "angle_from_the_leaving_atom": 102}, {"atoms": "Ga2–O4", "group": "OH", "length_ang": 1.865, "bond_order": 0.62, "charge": -0.87, "hydrogen_bonds_accepted": 2, "angle_from_the_leaving_atom": 108}]}, {"point": "saddle 1", "what": "Between the two ends of its descents, Ga2–F6 forms.", "unstable_mode_per_cm": "94i", "that_mode_mostly_changes": ["Ga2–F6"], "free_energy_at_25_C_kJ_per_mol": {"ωB97M-V": -49.6, "PBE0-D3(BJ)": -48.2, "r²SCAN-D4": -58.9, "LC-ωPBE-D3(BJ)": -48.9, "ωB97M-V in C-PCM": -49.2}, "energy_without_thermal_terms_by_ωB97M-V_kJ_per_mol": -122.2, "centre": "Ga2", "centre's_charge": 1.31, "centre's_neighbours": [{"atoms": "Ga2–N5", "group": "NH₃, which leaves", "length_ang": 2.039, "bond_order": 0.44, "charge": -0.78, "hydrogen_bonds_accepted": 0}, {"atoms": "Ga2–O1", "group": "OH", "length_ang": 1.85, "bond_order": 0.68, "charge": -0.96, "hydrogen_bonds_accepted": 0, "angle_from_the_leaving_atom": 98}, {"atoms": "Ga2–O3", "group": "OH", "length_ang": 1.853, "bond_order": 0.68, "charge": -0.96, "hydrogen_bonds_accepted": 0, "angle_from_the_leaving_atom": 99}, {"atoms": "Ga2–O4", "group": "OH", "length_ang": 1.863, "bond_order": 0.63, "charge": -0.91, "hydrogen_bonds_accepted": 1, "angle_from_the_leaving_atom": 101}, {"atoms": "Ga2–F6", "group": "F", "length_ang": 2.698, "bond_order": 0.12, "charge": -0.69, "hydrogen_bonds_accepted": 3, "angle_from_the_leaving_atom": 170}]}, {"point": "intermediate 1", "what": "an intermediate with the bond whole, and a new group other than water on the metal", "molecules": "GaH₆NO₃F⁻ + 3 H₂O", "free_energy_at_25_C_kJ_per_mol": {"ωB97M-V": -78.4, "PBE0-D3(BJ)": -73.0, "r²SCAN-D4": -86.9, "LC-ωPBE-D3(BJ)": -74.4, "ωB97M-V in C-PCM": -80.2}, "energy_without_thermal_terms_by_ωB97M-V_kJ_per_mol": -151.3, "centre": "Ga2", "centre's_charge": 1.3, "centre's_neighbours": [{"atoms": "Ga2–N5", "group": "NH₃, which leaves", "length_ang": 2.123, "bond_order": 0.36, "charge": -0.78, "hydrogen_bonds_accepted": 0}, {"atoms": "Ga2–O1", "group": "OH", "length_ang": 1.896, "bond_order": 0.58, "charge": -0.92, "hydrogen_bonds_accepted": 1, "angle_from_the_leaving_atom": 88}, {"atoms": "Ga2–O3", "group": "OH", "length_ang": 1.897, "bond_order": 0.58, "charge": -0.9, "hydrogen_bonds_accepted": 1, "angle_from_the_leaving_atom": 87}, {"atoms": "Ga2–O4", "group": "OH", "length_ang": 1.877, "bond_order": 0.65, "charge": -0.96, "hydrogen_bonds_accepted": 0, "angle_from_the_leaving_atom": 90}, {"atoms": "Ga2–F6", "group": "F", "length_ang": 1.978, "bond_order": 0.41, "charge": -0.67, "hydrogen_bonds_accepted": 1, "angle_from_the_leaving_atom": 177}]}, {"point": "saddle 2", "what": "Between the two ends of its descents, Ga2–N5 breaks.", "unstable_mode_per_cm": "131i", "that_mode_mostly_changes": ["Ga2–N5"], "free_energy_at_25_C_kJ_per_mol": {"ωB97M-V": -60.2, "PBE0-D3(BJ)": -57.7, "r²SCAN-D4": -64.7, "LC-ωPBE-D3(BJ)": -56.1, "ωB97M-V in C-PCM": -68.8}, "energy_without_thermal_terms_by_ωB97M-V_kJ_per_mol": -118.1, "centre": "Ga2", "centre's_charge": 1.35, "centre's_neighbours": [{"atoms": "Ga2–N5", "group": "NH₃, which leaves", "length_ang": 3.035, "bond_order": 0.09, "charge": -0.84, "hydrogen_bonds_accepted": 1}, {"atoms": "Ga2–O1", "group": "OH", "length_ang": 1.859, "bond_order": 0.62, "charge": -0.91, "hydrogen_bonds_accepted": 1, "angle_from_the_leaving_atom": 71}, {"atoms": "Ga2–O3", "group": "OH", "length_ang": 1.85, "bond_order": 0.68, "charge": -0.94, "hydrogen_bonds_accepted": 0, "angle_from_the_leaving_atom": 82}, {"atoms": "Ga2–O4", "group": "OH", "length_ang": 1.864, "bond_order": 0.61, "charge": -0.9, "hydrogen_bonds_accepted": 1, "angle_from_the_leaving_atom": 81}, {"atoms": "Ga2–F6", "group": "F", "length_ang": 1.863, "bond_order": 0.5, "charge": -0.63, "hydrogen_bonds_accepted": 1, "angle_from_the_leaving_atom": 172}]}, {"point": "the products' complex", "molecules": "GaH₃O₃F⁻ + NH₃ + 3 H₂O", "free_energy_at_25_C_kJ_per_mol": {"ωB97M-V": -63.2, "PBE0-D3(BJ)": -65.7, "r²SCAN-D4": -70.6, "LC-ωPBE-D3(BJ)": -62.2, "ωB97M-V in C-PCM": -75.0}, "energy_without_thermal_terms_by_ωB97M-V_kJ_per_mol": -124.5, "centre": "Ga2", "centre's_charge": 1.38, "centre's_neighbours": [{"atoms": "Ga2–N5", "group": "NH₃, which leaves", "length_ang": 3.805, "bond_order": 0, "charge": -0.84, "hydrogen_bonds_accepted": 1}, {"atoms": "Ga2–O1", "group": "OH", "length_ang": 1.86, "bond_order": 0.63, "charge": -0.91, "hydrogen_bonds_accepted": 1}, {"atoms": "Ga2–O3", "group": "OH", "length_ang": 1.862, "bond_order": 0.63, "charge": -0.91, "hydrogen_bonds_accepted": 1}, {"atoms": "Ga2–O4", "group": "OH", "length_ang": 1.843, "bond_order": 0.66, "charge": -0.92, "hydrogen_bonds_accepted": 1}, {"atoms": "Ga2–F6", "group": "F", "length_ang": 1.847, "bond_order": 0.54, "charge": -0.66, "hydrogen_bonds_accepted": 0}], "imaginary_modes_counted_as_real_per_cm": ["22i"]}], "barrier": {"at_25_C_kJ_per_mol": {"ωB97M-V": 18.2, "PBE0-D3(BJ)": 16.3, "r²SCAN-D4": 22.2, "LC-ωPBE-D3(BJ)": 18.3, "ωB97M-V in C-PCM": 11.4}, "range_over_the_methods_kJ_per_mol": 10.8, "that_range_as_percent_of_ωB97M-V's_barrier": 59, "by_ωB97M-V_it_runs": "from intermediate 1 to saddle 2", "its_parts_by_ωB97M-V_kJ_per_mol": {"energy_in_a_vacuum": 44.0, "the_continuum": -10.8, "zero_point_energy": -8.5, "thermal_enthalpy": 2.9, "minus_T_times_entropy": -9.4}, "the_same_rise_by_the_structures'_B3LYP-D4_kJ_per_mol": 17.0}, "rates": [{"celsius": 25, "barrier_by_ωB97M-V_kJ_per_mol": 18.2, "log10_of_the_rate_per_second_with_1_mol_per_L_of_etchant": {"ωB97M-V": 9.6, "PBE0-D3(BJ)": 9.9, "r²SCAN-D4": 8.9, "LC-ωPBE-D3(BJ)": 9.6, "ωB97M-V in C-PCM": 10.8}}, {"celsius": 80, "barrier_by_ωB97M-V_kJ_per_mol": 16.9, "log10_of_the_rate_per_second_with_1_mol_per_L_of_etchant": {"ωB97M-V": 10.4, "PBE0-D3(BJ)": 10.4, "r²SCAN-D4": 9.8, "LC-ωPBE-D3(BJ)": 10.3, "ωB97M-V in C-PCM": 11.4}}], "net_reaction": {"about": "That bond's reaction with the neutral reagent, between separate molecules in the continuum with no explicit water, each at 1 mol/L but for water, which is pure. Against eight measured equilibria, ωB97M-V's net reactions are 28 kJ/mol (109%) too favourable for the four in which HF replaces a borate's OH, and 6 (47%) off on average for the rest. Against the NBS tables (Wagman et al., J. Phys. Chem. Ref. Data 11, Suppl. 2, 1982), ωB97M-V in SMD hydrates a lone HF 14 kJ/mol (43%) too weakly, and a water 4 kJ/mol (16%) too strongly, which by itself makes the side with HF too high.", "smiles": "F + [NH2][Ga-]([OH])([OH])[OH] >> N + [OH][Ga-]([OH])([OH])[F]", "free_energy_at_25_C_kJ_per_mol": {"ωB97M-V": -102.2, "PBE0-D3(BJ)": -100.5, "r²SCAN-D4": -105.8, "LC-ωPBE-D3(BJ)": -103.4, "CCSD(T)": -97.7, "ωB97M-V in C-PCM": -107.1}, "energy_without_thermal_terms_by_ωB97M-V_kJ_per_mol": -101.3}, "starts_in_the_search": 10053, "series": ["[M(OH)₃–NH₂]⁻, in which what changes is the element M", "[Ga(OH)₃–NH₂]⁻ with each etchant"], "structures_ang": {"the separate cluster": ["N -1.449 0.869 -0.218", "Ga 0.121 -0.171 -0.019", "O 0.009 -1.823 -0.913", "O 1.743 0.442 -0.763", "O 0.337 -0.415 1.838", "H -1.610 1.182 -1.177", "H -1.454 1.707 0.367", "H -0.821 -2.273 -0.698", "H 1.946 1.335 -0.451", "H 1.178 -0.852 2.033"], "the reactants' complex": ["O 2.587 -0.804 -1.836", "Ga 1.235 -0.173 -0.746", "O 1.642 1.307 0.302", "O -0.389 0.066 -1.630", "N 0.986 -1.588 0.622", "F -1.197 -0.992 2.103", "O -1.777 2.207 -0.532", "O -2.373 -1.339 -0.232", "O -0.586 1.543 1.941", "H 2.791 -0.186 -2.554", "H 1.696 2.117 -0.226", "H -0.328 -0.129 -2.577", "H 0.160 -1.385 1.243", "H 0.832 -2.505 0.192", "H 1.814 -1.675 1.220", "H -1.318 1.494 -1.033", "H -1.469 2.051 0.389", "H -1.718 -0.876 -0.800", "H -1.998 -1.224 0.680", "H -0.846 0.586 2.044", "H 0.256 1.505 1.429"], "saddle 1": ["O -1.140 -1.436 1.087", "Ga -0.947 -0.480 -0.485", "O -2.221 0.783 -0.947", "O 0.816 -0.176 -1.006", "N -1.473 -1.956 -1.790", "F -0.629 1.705 1.065", "O 1.134 2.629 -0.531", "O 2.446 -0.950 0.988", "O 0.626 0.230 2.801", "H 3.283 -0.480 0.857", "H -2.036 1.508 -0.324", "H 1.005 0.785 -1.005", "H -2.409 -2.322 -1.591", "H -0.826 -2.750 -1.747", "H -0.637 -1.008 1.804", "H 0.679 3.182 -1.183", "H 0.420 2.347 0.118", "H 1.874 -0.682 0.213", "H 0.166 0.855 2.175", "H 1.348 -0.157 2.261", "H -1.479 -1.625 -2.760"], "intermediate 1": ["O 1.100 -0.893 -1.128", "Ga -0.559 0.025 -1.152", "O -1.236 0.882 0.400", "O -1.619 -0.038 -2.700", "N -1.476 -1.757 -0.450", "F 0.344 1.697 -1.696", "O 2.055 -0.440 1.381", "O -0.463 -0.344 2.621", "O 2.102 2.214 0.288", "H 1.751 -0.365 -1.612", "H -0.795 0.155 1.816", "H -1.409 0.720 -3.263", "H -1.361 -2.531 -1.108", "H -2.481 -1.637 -0.302", "H 1.472 2.066 -0.456", "H 1.235 -0.430 1.924", "H 1.729 -0.689 0.475", "H -0.530 0.285 3.356", "H -1.077 -2.059 0.442", "H 2.133 1.344 0.742", "H -0.915 1.795 0.422"], "saddle 2": ["O 1.374 0.731 0.467", "Ga -0.251 1.345 -0.195", "O -0.223 2.803 -1.333", "O -1.468 0.014 -0.667", "N 1.321 0.064 -2.453", "F -1.038 2.049 1.339", "O 0.825 -1.387 2.090", "O -0.997 0.277 3.434", "O -1.038 -2.448 0.294", "H 1.817 0.395 -0.333", "H 0.406 2.661 -2.055", "H -1.604 -0.014 -1.626", "H 1.324 -0.958 -2.410", "H 2.205 0.338 -2.890", "H 0.585 0.318 -3.116", "H 0.184 -1.875 1.525", "H 1.099 -0.627 1.511", "H -0.357 -0.369 3.054", "H -1.067 0.956 2.731", "H -1.233 -1.543 -0.081", "H -1.864 -2.730 0.714"], "the products' complex": ["O 2.047 -0.462 -0.492", "Ga 1.066 1.118 -0.465", "O 1.207 1.904 1.217", "O -0.675 0.783 -0.968", "N -0.737 -1.474 -2.588", "F 1.818 2.296 -1.672", "O 0.906 -1.956 1.540", "O -0.320 0.269 2.797", "O -2.426 0.321 0.975", "H 2.978 -0.304 -0.274", "H 0.888 2.819 1.219", "H -0.716 -0.014 -1.572", "H 0.045 -1.475 -3.248", "H -1.585 -1.612 -3.142", "H -0.628 -2.309 -2.008", "H 1.349 -1.477 0.798", "H 0.463 -1.236 2.043", "H -1.149 0.277 2.265", "H 0.256 0.913 2.314", "H -1.789 0.523 0.227", "H -3.001 1.098 1.035"]}, "run_times": ["search by a learned potential (OrbMol-v2) plus a model of solvation, 5 runs (11 to 21 atoms): 125 to 1,745 s each on 16 vCPUs (AMD EPYC, Intel Xeon).", "convergence of saddles, with the descents to their ends, by B3LYP-D4 in C-PCM water, in PySCF, 2 runs (21 atoms): 297 to 388 s each on 8 vCPUs (AMD EPYC).", "relaxation of the lowest candidates by B3LYP-D4 in C-PCM water, in PySCF, 3 runs (21 atoms): 212 to 281 s each on 8 vCPUs (AMD EPYC).", "vibrations by B3LYP-D4 in C-PCM water, in PySCF, 5 runs (21 atoms): 282 to 458 s each on 16 vCPUs (AMD EPYC).", "def2-TZVPD single points in PySCF, in four functionals in SMD water, and in ωB97M-V also in C-PCM and a vacuum, 11 runs (2 to 21 atoms): 11 to 650 s each on 4 vCPUs (AMD EPYC, Intel Xeon).", "search by a learned potential (OrbMol-v2) plus a model of solvation, 4 runs (2 to 10 atoms): 11 to 221 s each on 4 vCPUs (AMD EPYC).", "relaxation of the lowest candidates by B3LYP-D4 in C-PCM water, in PySCF, 9 runs (2 to 11 atoms): 12 to 117 s each on 4 vCPUs (AMD EPYC, Intel Xeon).", "vibrations by B3LYP-D4 in C-PCM water, in PySCF, 6 runs (2 to 11 atoms): 7 to 141 s each on 4 vCPUs (AMD EPYC, Intel Xeon)."]}